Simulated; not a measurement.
{"formula": "PdGeF6", "space_group": "P-31c", "property": "lattice thermal conductivity", "of": {"temperature_K": 600}, "method": {"name": "the phonons' Boltzmann equation with three-phonon, four-phonon and isotope scattering but none by spins, and wave-like tunnelling between branches, on forces from r²SCAN", "program": "The DFT code, phono3py 4.13 and FourPhonon 1.3, with our own scripts for the force constants", "known_error": "In our test of r²SCAN near 300 K on 7 crystals with such strongly damped phonons, it was typically a factor of 1.4 from the measured value, and mostly too low. None of those was a metal or a magnet, or held hydrogen."}, "notes": ["The crystal is taken as perfectly ordered, and any mixing of its elements on one kind of site, as in a solid solution, would usually lower the conductivity, and greatly if their masses differ widely.", "The conductivity is a mean over directions, for the perfect lattice as it is at 0 K, whether or not that survives to this temperature.", "The force constants were fitted to the forces in 84 randomly displaced supercells, with Born charges found by perturbation theory with PBEsol+U, on the crystal as relaxed in that, with a U of 3.5 eV on Pd.", "The forces are those of the antiferromagnetic state that was calculated, at 0 K. Heat that the spins carry is left out, and so is their scattering of phonons. That scattering would lower the lattice's part, above all where the spins are disordered. In our test at 300 K, MnF₂, MnO and MnTe, and NiO and Fe₂O₃ with a U, came out at 0.7 to 1.4 times their measured conductivities, but Cr₂O₃ at 3.4 times.", "The strongest bonds set the cubic forces' share, which says little of a loosely held atom.", "The carriers' medians are weighted by the heat that each mode carries, and that of the free path needn't be the product of the other two. These medians follow whichever modes still carry the heat, so more scattering can raise them.", "Branches are counted from the lowest at each wavevector.", "The phonons' mesh has 405 wavevectors, and a listed mode's share of the heat is that of all its equivalent wavevectors together. The modes nearest Γ also stand for the longer waves that the mesh misses, so their shares, and those of the lowest frequencies, depend on the mesh. The four-phonon rates are sampled at random, so the lifetime and share of a mode that is scattered mostly that way can be far off.", "Tunnelling between branches is in the conductivity, and is left out of the shares of the heat and of the medians.", "The heat capacity and the diffusivity too are the vibrations' alone.", "Wavevectors q are in the reciprocal axes of the conventional cell.", "The remaining notes are on the crystal's structure and ground state.", "r²SCAN can choose the wrong magnetic order, or give one to a crystal that really has none."], "caution": "Some of these results are doubtful; see the notes after them.", "values": {"conductivity_W_per_m_K": 3.0, "conductivity_by_axis_W_per_m_K": {"a": 2.8, "b": 2.8, "c": 3.4}, "isotopically_pure_conductivity_W_per_m_K": 3.0, "conductivity_in_100_nm_grains_W_per_m_K": 2.4, "conductivity_by_axis_within_one_100_nm_grain_W_per_m_K": {"a": 2.2, "b": 2.2, "c": 2.8}, "frequency_below_which_heat_is_carried_in_100_nm_grains_cm-1": {"50%": 53, "90%": 149}, "percent_of_heat_by_the_lowest_three_branches_in_100_nm_grains": 72, "lattice_thermal_diffusivity_mm2_per_s": 0.94, "isochoric_heat_capacity_MJ_per_m3_K": 3.22, "heat_carriers": {"median_free_path_nm": 21, "median_speed_km_per_s": 2.6, "median_lifetime_ps": 6.9, "percent_of_heat_capacity_that_carries_half_the_heat": 0.7}, "frequency_below_which_heat_is_carried_cm-1": {"50%": 46, "90%": 125}, "percent_of_heat_by_frequency_cm-1": {"0 to 25": 14, "25 to 50": 41, "50 to 75": 24, "75 to 100": 9, "100 to 125": 2, "125 to 150": 3, "150 to 175": 2, "175 to 200": 0, "200 to 225": 0, "over 225": 5}, "percent_of_heat_by_branch": {"1": 34, "2": 26, "3": 19, "4": 5, "5": 4, "6": 2, "7 to 48": 11}, "modes_that_carry_the_most_heat": [{"branch": 2, "at": "q = (1/9, 0, 1/5)", "equivalent_wavevectors": 12, "frequency_cm-1": 29, "speed_km_per_s": 3.4, "lifetime_ps": 17, "percent_of_heat": 7.3}, {"branch": 1, "at": "q = (1/9, 0, 1/5)", "equivalent_wavevectors": 12, "frequency_cm-1": 24, "speed_km_per_s": 2.3, "lifetime_ps": 32, "percent_of_heat": 6.2}, {"branch": 3, "at": "q = (1/9, 0, 0)", "equivalent_wavevectors": 6, "frequency_cm-1": 34, "speed_km_per_s": 3.8, "lifetime_ps": 17, "percent_of_heat": 5.8}, {"branch": 1, "at": "q = (1/9, 0, 0)", "equivalent_wavevectors": 6, "frequency_cm-1": 16, "speed_km_per_s": 1.9, "lifetime_ps": 66, "percent_of_heat": 5.3}, {"branch": 3, "at": "q = (1/9, 0, 1/5)", "equivalent_wavevectors": 12, "frequency_cm-1": 52, "speed_km_per_s": 4.5, "lifetime_ps": 4.8, "percent_of_heat": 3.6}, {"branch": 2, "at": "q = (1/9, 0, 0)", "equivalent_wavevectors": 6, "frequency_cm-1": 28, "speed_km_per_s": 3.1, "lifetime_ps": 15, "percent_of_heat": 3.5}, {"branch": 3, "at": "q = (0, 0, 1/5)", "equivalent_wavevectors": 2, "frequency_cm-1": 31, "speed_km_per_s": 4.2, "lifetime_ps": 22, "percent_of_heat": 2.7}, {"branch": 1, "at": "q = (1/9, 0, 2/5)", "equivalent_wavevectors": 12, "frequency_cm-1": 37, "speed_km_per_s": 2.5, "lifetime_ps": 12, "percent_of_heat": 2.4}], "heat_capacity_weighted_anharmonic_linewidth_percent_of_frequency": 5.1, "cubic_forces_at_classical_thermal_displacements_percent_of_harmonic": 24, "four_phonon_percent_of_heat_carrying_phonons_scattering": 23, "tunnelling_percent_of_conductivity": 15}, "structure": {"cell": {"a": 4.915, "c": 9.289}, "sites": [["Pd", "2c", "1/3", "2/3", 0.25], ["Ge", "2b", 0, 0, 0], ["F", "12i", 0.0129, 0.3063, 0.6121]], "relaxed_in": "r²SCAN", "starting_structure": "a calculated one from the Alexandria database"}, "ground_state": {"method": "r²SCAN", "program": "dft", "energy_above_hull_meV_per_atom": 10, "magnetic_order": "antiferromagnetic"}, "notes_on_the_results": {"notes": ["The conductivity would be 26% higher without four-phonon scattering, and 1% higher in the relaxation-time approximation.", "Our own correction for the longest sound waves, which phono3py's mesh samples poorly, gives 13% of the conductivity.", "The grains' walls are taken to scatter every phonon. The conductivity in grains includes 0.45 W/(m K) of tunnelling, which was calculated again with the walls' scattering added to the modes' widths. The values by axis within one grain include tunnelling.", "Tunnelling isn't calculated again for the mean values without four-phonon scattering and with one isotope of each element, but is held at 0.45 W/(m K).", "By the fitted force constants, the lowest optical mode at Γ is 97 cm⁻¹, with 51% of its kinetic energy on Pd and 49% on F; and the lowest mode of the waves that double the cell, at A, is 53 cm⁻¹, moving the atoms mostly perpendicular to c, with 43% of its kinetic energy on F, 34% on Pd and 23% on Ge. A mode can be low because its atoms are heavy, so these shares needn't show which atom is held most loosely.", "At 600 K its phonons are strongly damped. Heat then also shifts their frequencies, which is left out, and can change the value by a third or more.", "A separate calculation of its harmonic spectrum, by frozen waves, found no imaginary mode at its own wavevectors.", "The remaining notes are on the crystal's structure and ground state.", "The crystal lies 10 meV per atom above another structure of this formula, one from Alexandria in space group R-3.", "Without a U, the gap in r²SCAN of a compound with moments on an open d shell can be several times too narrow."]}, "run_times": {"this_property": ["Drawing of randomly displaced supercells: 2 s on 4 vCPUs (AMD EPYC).", "r²SCAN single point, 88 runs (spin-polarised): from 10 s (48 atoms, 6 k-points) to 34 s (64 atoms, 2×2×2 k-mesh) on 16 vCPUs, summing to 26 min.", "PBEsol+U single point, 2 runs (16 atoms, spin-polarised): 12 s (75 k-points) and 26 s (256 k-points) on 4 vCPUs (AMD EPYC).", "PBEsol+U relaxation (16 atoms, 75 k-points, spin-polarised, 6 steps): 23 s on 4 vCPUs (AMD EPYC).", "PBEsol+U single point with band energies (16 atoms, 256 k-points, bands at 56 k-points, spin-polarised): 14 s on 16 vCPUs (AMD EPYC).", "PBEsol+U single point with band energies, 2 runs (16 atoms, 256 k-points, spin-polarised): 29 s (bands at 7 k-points) and 31 s (bands at 19 k-points) on 4 vCPUs (AMD EPYC).", "PBEsol+U DFPT permittivity and Born charges with their ground state (16 atoms, 75 k-points, further k-points of its own for the field's response, spin-polarised): 22 s on 16 vCPUs (AMD EPYC).", "phono3py and FourPhonon, phonon Boltzmann transport with three-phonon scattering and randomly sampled four-phonon processes, after a fit of force constants to given forces (16 atoms, 405 three-phonon q-points): 2.7 min on 16 vCPUs (AMD EPYC).", "Together these used 8.0 vCPU-hours."]}}